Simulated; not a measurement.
{"material": "amorphous Nb₀.₈Y₀.₂O₂.₃ on 4H-SiC", "family": "amorphous insulators on GaN and silicon carbide", "design": {"channel": "4H-SiC", "host": "Nb", "guest": "Y", "share": 0.2, "nitrogen": 0}, "what": "one periodic stack of amorphous Nb₀.₈Y₀.₂O₂.₃ and 4H-SiC(0001), with two interfaces", "formula": "Nb24Y6C120H24O81Si120", "method": "Quenched from the melt with the learned potential PET-MAD, and partly relaxed in r²SCAN with the channel's inner planes held. The barriers use this stack's line-up, HSE06 edges for the channel, and dielectric-dependent PBE0 edges for the vibrating glass. The channel is two mirrored halves, whose backs are capped with hydrogen and face each other across a gap.", "check_against_measurements": {"summary": "Barriers for holes were compared with 18 photoemission values from three groups, mostly of simple oxides on GaN. A change of insulator within one group's values was 0.63 eV off, against 1.03 eV for predicting no change, but among the metal oxides alone it was hardly better than predicting no change. Barriers for electrons failed the same check (1.6 eV off, no better than no change), and oxynitrides, the interface's own dipole and the other properties are unchecked.", "properties": {"barrier for holes": {"bar": "missed, with an error in a change of 0.63 eV, where 0.5 was allowed and predicting no change gives 1.03", "least_change_taken_as_resolved": "0.65 eV"}}, "failed": {"barrier for electrons": "an error in a change of 1.63 eV, against a bar of 0.50 and 1.60 for predicting no change"}}, "known_limit": "Against 12 measured cases on GaN and SiC, ten of this method's conduction edges were within about 0.8 eV, as often high as low. MgO's was about 3 eV too low, and that of an oxide of Al and Ti 1.5 eV too high. So a change in the barrier for electrons between insulators was no better than predicting none.", "caveats": ["By our own rule, a cell is partly crystallised if its cations' strongest Bragg peak is over half a perfect crystal's. Glassy ones have 0.15 to 0.4 of it, and some lie between.", "The hybrid's gaps of these glasses can miss those of real films by about 2 eV either way. Silica's is 9.9 eV against a measured 8.9 (Afanas'ev and Stesmans, 2000), and MgO's barriers on GaN are 2.3 eV for holes and 0.1 for electrons, against a measured 1.2 and 2.8 (Supardan and colleagues, 2019)."], "quench_ps": 14.1, "partly_crystallised": false, "strongest_bragg_peak_of_the_cations": 0.419, "barriers_ev": {"electrons": -0.154, "holes": 2.321}, "r2scan_gap_at_one_k_point_ev": 1.987, "largest_force_left_ev_angstrom": 0.256, "structure_from_learned_potential": {"lattice_angstrom": [[9.228, 5.328, 0.0], [-9.228, 5.328, 0.0], [0.0, 0.0, 50.333]], "sites_fractional": [["Si", 0.9986, 0.5011, 0.5447], ["Si", 0.1694, 0.8364, 0.5439], ["Si", 0.0006, 0.9996, 0.5449], ["Si", 0.1675, 0.336, 0.5451], ["Si", 0.3321, 0.6663, 0.5436], ["Si", 0.333, 0.1695, 0.545], ["Si", 0.5018, 0.502, 0.5452], ["Si", 0.6696, 0.8443, 0.5473], ["Si", 0.4985, 0.0019, 0.5452], ["Si", 0.6649, 0.3361, 0.545], ["Si", 0.8351, 0.6685, 0.5435], ["Si", 0.8381, 0.1705, 0.5442], ["C", 0.1663, 0.6684, 0.5319], ["C", 0.3345, 0.0037, 0.5319], ["C", 0.1661, 0.1681, 0.5326], ["C", 0.3348, 0.5005, 0.532], ["C", 0.5005, 0.836, 0.5329], ["C", 0.4994, 0.3351, 0.532], ["C", 0.6674, 0.6727, 0.5336], ["C", 0.8357, 0.0022, 0.5321], ["C", 0.6672, 0.1687, 0.533], ["C", 0.8313, 0.5001, 0.5317], ["C", 0.002, 0.835, 0.5315], ["C", 0.0028, 0.3367, 0.5318], ["Si", 0.1664, 0.6669, 0.4945], ["Si", 0.3337, 0.0008, 0.4946], ["Si", 0.1664, 0.1669, 0.4949], ["Si", 0.3335, 0.4996, 0.4946], ["Si", 0.5005, 0.834, 0.495], ["Si", 0.4998, 0.3336, 0.4947], ["Si", 0.6665, 0.6682, 0.4953], ["Si", 0.8336, 0.9999, 0.4948], ["Si", 0.6665, 0.167, 0.495], ["Si", 0.8327, 0.4996, 0.4945], ["Si", 0.0004, 0.8338, 0.4943], ["Si", 0.0007, 0.3338, 0.4946], ["C", 0.1667, 0.5, 0.482], ["C", 0.3333, 0.8333, 0.482], ["C", 0.1667, 1.0, 0.482], ["C", 0.3333, 0.3333, 0.482], ["C", 0.5, 0.6667, 0.482], ["C", 0.5, 0.1667, 0.482], ["C", 0.6667, 0.5, 0.482], ["C", 0.8333, 0.8333, 0.482], ["C", 0.6667, 1.0, 0.482], ["C", 0.8333, 0.3333, 0.482], ["C", 0.0, 0.6667, 0.482], ["C", 0.0, 0.1667, 0.482], ["Si", 0.1667, 0.5, 0.4444], ["Si", 0.3333, 0.8333, 0.4444], ["Si", 0.1667, 1.0, 0.4444], ["Si", 0.3333, 0.3333, 0.4444], ["Si", 0.5, 0.6667, 0.4444], ["Si", 0.5, 0.1667, 0.4444], ["Si", 0.6667, 0.5, 0.4444], ["Si", 0.8333, 0.8333, 0.4444], ["Si", 0.6667, 1.0, 0.4444], ["Si", 0.8333, 0.3333, 0.4444], ["Si", 0.0, 0.6667, 0.4444], ["Si", 0.0, 0.1667, 0.4444], ["C", 0.1667, 0.6667, 0.4319], ["C", 0.3333, 0.0, 0.4319], ["C", 0.1667, 0.1667, 0.4319], ["C", 0.3333, 0.5, 0.4319], ["C", 0.5, 0.8333, 0.4319], ["C", 0.5, 0.3333, 0.4319], ["C", 0.6667, 0.6667, 0.4319], ["C", 0.8333, 0.0, 0.4319], ["C", 0.6667, 0.1667, 0.4319], ["C", 0.8333, 0.5, 0.4319], ["C", 0.0, 0.8333, 0.4319], ["C", 0.0, 0.3333, 0.4319], ["Si", 0.1667, 0.6667, 0.3944], ["Si", 0.3333, 0.0, 0.3944], ["Si", 0.1667, 0.1667, 0.3944], ["Si", 0.3333, 0.5, 0.3944], ["Si", 0.5, 0.8333, 0.3944], ["Si", 0.5, 0.3333, 0.3944], ["Si", 0.6667, 0.6667, 0.3944], ["Si", 0.8333, 0.0, 0.3944], ["Si", 0.6667, 0.1667, 0.3944], ["Si", 0.8333, 0.5, 0.3944], ["Si", 0.0, 0.8333, 0.3944], ["Si", 0.0, 0.3333, 0.3944], ["C", 1.0, 0.5, 0.382], ["C", 0.1667, 0.8333, 0.382], ["C", 0.0, 0.0, 0.382], ["C", 0.1667, 0.3333, 0.382], ["C", 0.3333, 0.6667, 0.382], ["C", 0.3333, 0.1667, 0.382], ["C", 0.5, 0.5, 0.382], ["C", 0.6667, 0.8333, 0.382], ["C", 0.5, 1.0, 0.382], ["C", 0.6667, 0.3333, 0.382], ["C", 0.8333, 0.6667, 0.382], ["C", 0.8333, 0.1667, 0.382], ["Si", 1.0, 0.5, 0.3444], ["Si", 0.1667, 0.8333, 0.3444], ["Si", 0.0, 0.0, 0.3444], ["Si", 0.1667, 0.3333, 0.3444], ["Si", 0.3333, 0.6667, 0.3444], ["Si", 0.3333, 0.1667, 0.3444], ["Si", 0.5, 0.5, 0.3444], ["Si", 0.6667, 0.8333, 0.3444], ["Si", 0.5, 1.0, 0.3444], ["Si", 0.6667, 0.3333, 0.3444], ["Si", 0.8333, 0.6667, 0.3444], ["Si", 0.8333, 0.1667, 0.3444], ["C", 0.1667, 0.6667, 0.3318], ["C", 0.3333, 0.0, 0.3318], ["C", 0.1667, 0.1667, 0.3318], ["C", 0.3333, 0.5, 0.3318], ["C", 0.5, 0.8333, 0.3318], ["C", 0.5, 0.3333, 0.3318], ["C", 0.6667, 0.6667, 0.3318], ["C", 0.8333, 0.0, 0.3318], ["C", 0.6667, 0.1667, 0.3318], ["C", 0.8333, 0.5, 0.3318], ["C", 0.0, 0.8333, 0.3318], ["C", 0.0, 0.3333, 0.3318], ["H", 0.1667, 0.6667, 0.3106], ["H", 0.3333, 0.0, 0.3106], ["H", 0.1667, 0.1667, 0.3106], ["H", 0.3333, 0.5, 0.3106], ["H", 0.5, 0.8333, 0.3106], ["H", 0.5, 0.3333, 0.3106], ["H", 0.6667, 0.6667, 0.3106], ["H", 0.8333, 0.0, 0.3106], ["H", 0.6667, 0.1667, 0.3106], ["H", 0.8333, 0.5, 0.3106], ["H", 0.0, 0.8333, 0.3106], ["H", 0.0, 0.3333, 0.3106], ["Si", 0.0056, 0.5073, 0.0002], ["Si", 0.1698, 0.836, 0.0011], ["Si", 0.0028, 0.0074, 0.9992], ["Si", 0.1697, 0.3373, 0.9997], ["Si", 0.3332, 0.6687, 0.0013], ["Si", 0.3288, 0.1699, 0.0007], ["Si", 0.498, 0.5039, 0.9999], ["Si", 0.6698, 0.8364, 0.9998], ["Si", 0.497, 0.0019, 0.0012], ["Si", 0.6591, 0.3313, 0.9995], ["Si", 0.8314, 0.6615, 0.9979], ["Si", 0.8319, 0.1727, 0.997], ["C", 0.1691, 0.6706, 0.0142], ["C", 0.3329, 0.0048, 0.0135], ["C", 0.1653, 0.1701, 0.0133], ["C", 0.3332, 0.5028, 0.0132], ["C", 0.502, 0.8361, 0.0122], ["C", 0.4974, 0.3367, 0.0125], ["C", 0.6687, 0.6685, 0.0116], ["C", 0.8343, 0.0058, 0.0111], ["C", 0.666, 0.1686, 0.012], ["C", 0.8313, 0.4976, 0.0114], ["C", 0.9975, 0.8339, 0.0106], ["C", 0.0002, 0.3356, 0.011], ["Si", 0.1671, 0.6671, 0.0507], ["Si", 0.3332, 0.0009, 0.0504], ["Si", 0.1664, 0.1673, 0.0502], ["Si", 0.333, 0.5, 0.0503], ["Si", 0.5005, 0.8338, 0.05], ["Si", 0.4996, 0.334, 0.05], ["Si", 0.6674, 0.6669, 0.0496], ["Si", 0.8337, 0.0017, 0.0493], ["Si", 0.6672, 0.1674, 0.0497], ["Si", 0.8328, 0.4995, 0.0495], ["Si", 0.9989, 0.8331, 0.0492], ["Si", 0.9997, 0.3332, 0.0493], ["C", 0.1667, 0.5, 0.0624], ["C", 0.3333, 0.8333, 0.0624], ["C", 0.1667, 1.0, 0.0624], ["C", 0.3333, 0.3333, 0.0624], ["C", 0.5, 0.6667, 0.0624], ["C", 0.5, 0.1667, 0.0624], ["C", 0.6667, 0.5, 0.0624], ["C", 0.8333, 0.8333, 0.0624], ["C", 0.6667, 1.0, 0.0624], ["C", 0.8333, 0.3333, 0.0624], ["C", 0.0, 0.6667, 0.0624], ["C", 0.0, 0.1667, 0.0624], ["Si", 0.1667, 0.5, 0.1], ["Si", 0.3333, 0.8333, 0.1], ["Si", 0.1667, 1.0, 0.1], ["Si", 0.3333, 0.3333, 0.1], ["Si", 0.5, 0.6667, 0.1], ["Si", 0.5, 0.1667, 0.1], ["Si", 0.6667, 0.5, 0.1], ["Si", 0.8333, 0.8333, 0.1], ["Si", 0.6667, 1.0, 0.1], ["Si", 0.8333, 0.3333, 0.1], ["Si", 0.0, 0.6667, 0.1], ["Si", 0.0, 0.1667, 0.1], ["C", 0.1667, 0.6667, 0.1126], ["C", 0.3333, 0.0, 0.1126], ["C", 0.1667, 0.1667, 0.1126], ["C", 0.3333, 0.5, 0.1126], ["C", 0.5, 0.8333, 0.1126], ["C", 0.5, 0.3333, 0.1126], ["C", 0.6667, 0.6667, 0.1126], ["C", 0.8333, 0.0, 0.1126], ["C", 0.6667, 0.1667, 0.1126], ["C", 0.8333, 0.5, 0.1126], ["C", 0.0, 0.8333, 0.1126], ["C", 0.0, 0.3333, 0.1126], ["Si", 0.1667, 0.6667, 0.1501], ["Si", 0.3333, 0.0, 0.1501], ["Si", 0.1667, 0.1667, 0.1501], ["Si", 0.3333, 0.5, 0.1501], ["Si", 0.5, 0.8333, 0.1501], ["Si", 0.5, 0.3333, 0.1501], ["Si", 0.6667, 0.6667, 0.1501], ["Si", 0.8333, 0.0, 0.1501], ["Si", 0.6667, 0.1667, 0.1501], ["Si", 0.8333, 0.5, 0.1501], ["Si", 0.0, 0.8333, 0.1501], ["Si", 0.0, 0.3333, 0.1501], ["C", 1.0, 0.5, 0.1625], ["C", 0.1667, 0.8333, 0.1625], ["C", 0.0, 0.0, 0.1625], ["C", 0.1667, 0.3333, 0.1625], ["C", 0.3333, 0.6667, 0.1625], ["C", 0.3333, 0.1667, 0.1625], ["C", 0.5, 0.5, 0.1625], ["C", 0.6667, 0.8333, 0.1625], ["C", 0.5, 1.0, 0.1625], ["C", 0.6667, 0.3333, 0.1625], ["C", 0.8333, 0.6667, 0.1625], ["C", 0.8333, 0.1667, 0.1625], ["Si", 1.0, 0.5, 0.2001], ["Si", 0.1667, 0.8333, 0.2001], ["Si", 0.0, 0.0, 0.2001], ["Si", 0.1667, 0.3333, 0.2001], ["Si", 0.3333, 0.6667, 0.2001], ["Si", 0.3333, 0.1667, 0.2001], ["Si", 0.5, 0.5, 0.2001], ["Si", 0.6667, 0.8333, 0.2001], ["Si", 0.5, 1.0, 0.2001], ["Si", 0.6667, 0.3333, 0.2001], ["Si", 0.8333, 0.6667, 0.2001], ["Si", 0.8333, 0.1667, 0.2001], ["C", 0.1667, 0.6667, 0.2126], ["C", 0.3333, 0.0, 0.2126], ["C", 0.1667, 0.1667, 0.2126], ["C", 0.3333, 0.5, 0.2126], ["C", 0.5, 0.8333, 0.2126], ["C", 0.5, 0.3333, 0.2126], ["C", 0.6667, 0.6667, 0.2126], ["C", 0.8333, 0.0, 0.2126], ["C", 0.6667, 0.1667, 0.2126], ["C", 0.8333, 0.5, 0.2126], ["C", 0.0, 0.8333, 0.2126], ["C", 0.0, 0.3333, 0.2126], ["H", 0.1667, 0.6667, 0.2339], ["H", 0.3333, 0.0, 0.2339], ["H", 0.1667, 0.1667, 0.2339], ["H", 0.3333, 0.5, 0.2339], ["H", 0.5, 0.8333, 0.2339], ["H", 0.5, 0.3333, 0.2339], ["H", 0.6667, 0.6667, 0.2339], ["H", 0.8333, 0.0, 0.2339], ["H", 0.6667, 0.1667, 0.2339], ["H", 0.8333, 0.5, 0.2339], ["H", 0.0, 0.8333, 0.2339], ["H", 0.0, 0.3333, 0.2339], ["O", 0.8519, 0.6779, 0.5759], ["O", 0.6795, 0.8377, 0.9672], ["Nb", 0.5429, 0.7467, 0.6573], ["O", 0.4478, 0.2545, 0.6876], ["Nb", 0.9819, 0.8114, 0.6015], ["O", 0.6651, 0.4205, 0.8435], ["Y", 0.8089, 0.6532, 0.6567], ["O", 0.0225, 0.0352, 0.9671], ["O", 0.3849, 0.6182, 0.7463], ["Nb", 0.1554, 0.1582, 0.9391], ["Nb", 0.4083, 0.4574, 0.7562], ["Nb", 0.7497, 0.0433, 0.6072], ["O", 0.6493, 0.4293, 0.9094], ["O", 0.6324, 0.9215, 0.6367], ["O", 0.6179, 0.1508, 0.9227], ["O", 0.3561, 0.3793, 0.6185], ["O", 0.1774, 0.0892, 0.717], ["Nb", 0.9334, 0.3859, 0.7023], ["O", 0.9763, 0.5379, 0.6662], ["O", 0.0637, 0.003, 0.9158], ["O", 0.3096, 0.8478, 0.9225], ["O", 0.1948, 0.9077, 0.873], ["O", 0.4276, 0.6697, 0.6242], ["O", 0.6221, 0.3095, 0.9672], ["Y", 0.1508, 0.1705, 0.6094], ["O", 0.9295, 0.106, 0.6246], ["O", 0.1362, 0.496, 0.6242], ["O", 0.8094, 0.6947, 0.8032], ["O", 0.1748, 0.3406, 0.578], ["O", 0.8108, 0.2798, 0.8867], ["O", 0.036, 0.7166, 0.9246], ["O", 0.1772, 0.8493, 0.5767], ["O", 0.306, 0.8409, 0.6266], ["O", 0.8546, 0.8113, 0.6246], ["Nb", 0.8283, 0.5709, 0.9291], ["O", 0.0954, 0.2759, 0.7008], ["O", 0.9307, 0.9982, 0.7734], ["Nb", 0.8744, 0.8083, 0.7711], ["O", 0.5019, 0.4933, 0.5778], ["O", 0.8458, 0.1723, 0.5762], ["O", 0.8636, 0.4148, 0.932], ["O", 0.2296, 0.3134, 0.7624], ["O", 0.8881, 0.5768, 0.8856], ["O", 0.1632, 0.1706, 0.6595], ["Nb", 0.6346, 0.553, 0.8205], ["O", 0.4833, 0.0, 0.5781], ["O", 0.9885, 0.4965, 0.5763], ["Y", 0.1378, 0.8654, 0.7162], ["O", 0.3078, 0.3431, 0.9231], ["O", 0.0372, 0.5411, 0.9689], ["O", 0.6789, 0.8798, 0.5791], ["O", 0.7267, 0.1913, 0.6188], ["O", 0.3331, 0.8387, 0.7222], ["O", 0.0062, 0.6765, 0.6245], ["O", 0.5438, 0.7539, 0.6993], ["O", 0.8191, 0.6295, 0.9653], ["O", 0.4871, 0.5135, 0.9677], ["Nb", 0.5276, 0.3634, 0.605], ["O", 0.3841, 0.4216, 0.7136], ["O", 0.4857, 0.0068, 0.9686], ["Nb", 0.1601, 0.6856, 0.6531], ["O", 0.5457, 0.3901, 0.7466], ["O", 0.8592, 0.2465, 0.6765], ["Nb", 0.5831, 0.4005, 0.7099], ["O", 0.3187, 0.1683, 0.9681], ["Nb", 0.3396, 0.9878, 0.6038], ["Nb", 0.4887, 0.1467, 0.9455], ["O", 0.9148, 0.2992, 0.7346], ["Nb", 0.7396, 0.4047, 0.8785], ["Nb", 0.3369, 0.6787, 0.7133], ["O", 0.3268, 0.678, 0.6709], ["O", 0.5788, 0.6035, 0.6512], ["Nb", 0.3491, 0.5086, 0.941], ["O", 0.7213, 0.7341, 0.746], ["O", 0.9203, 0.7852, 0.6997], ["Nb", 0.8411, 0.2187, 0.9249], ["O", 0.8235, 0.1825, 0.9644], ["O", 0.1591, 0.9752, 0.6176], ["O", 0.1882, 0.8328, 0.9695], ["O", 0.8577, 0.0012, 0.7147], ["O", 0.4971, 0.6765, 0.922], ["O", 0.2042, 0.542, 0.9259], ["O", 0.3278, 0.1104, 0.9218], ["Y", 0.9251, 0.0926, 0.6694], ["O", 0.132, 0.557, 0.7109], ["O", 0.017, 0.2242, 0.9251], ["Y", 0.8867, 0.4213, 0.6128], ["Nb", 0.2964, 0.5226, 0.6044], ["O", 0.0055, 0.9887, 0.5777], ["Nb", 0.1837, 0.9138, 0.9066], ["Y", 0.018, 0.1727, 0.7419], ["O", 0.7487, 0.0024, 0.9164], ["Nb", 0.2529, 0.2416, 0.6927], ["O", 0.6674, 0.5824, 0.6959], ["O", 0.6934, 0.4619, 0.6259], ["O", 0.3213, 0.6492, 0.5758], ["O", 0.6529, 0.3439, 0.5778], ["O", 0.331, 0.6643, 0.9685], ["O", 0.3344, 0.1708, 0.5779], ["Nb", 0.6853, 0.8205, 0.93], ["O", 0.1689, 0.8251, 0.6741], ["O", 0.4945, 0.4971, 0.7917], ["O", 0.1904, 0.3425, 0.9673], ["O", 0.7631, 0.8501, 0.6703], ["Nb", 0.1821, 0.6857, 0.9444], ["O", 0.7854, 0.7327, 0.919], ["O", 0.45, 0.1741, 0.6207], ["Nb", 0.7576, 0.8034, 0.7085], ["O", 0.7621, 0.4005, 0.7079], ["O", 0.0242, 0.8025, 0.7552], ["O", 0.5915, 0.648, 0.8421]]}, "structure_after_r2scan": {"lattice_angstrom": [[9.228, 5.328, 0.0], [-9.228, 5.328, 0.0], [0.0, 0.0, 50.333]], "sites_fractional": [["Si", 0.9983, 0.4984, 0.5448], ["Si", 0.1694, 0.8334, 0.5437], ["Si", 0.0006, 0.996, 0.545], ["Si", 0.1679, 0.3333, 0.5446], ["Si", 0.3332, 0.6637, 0.5431], ["Si", 0.3341, 0.167, 0.5447], ["Si", 0.5012, 0.4991, 0.5449], ["Si", 0.6688, 0.8404, 0.5465], ["Si", 0.4976, 0.9983, 0.5446], ["Si", 0.6648, 0.3328, 0.544], ["Si", 0.8349, 0.6665, 0.5438], ["Si", 0.8379, 0.1683, 0.5452], ["C", 0.1667, 0.6657, 0.532], ["C", 0.3341, 0.0011, 0.5318], ["C", 0.1662, 0.1651, 0.5327], ["C", 0.335, 0.4981, 0.5316], ["C", 0.5005, 0.8335, 0.5325], ["C", 0.4995, 0.333, 0.5318], ["C", 0.6672, 0.6699, 0.5337], ["C", 0.8358, 0.0007, 0.5326], ["C", 0.6675, 0.1656, 0.5331], ["C", 0.8317, 0.4988, 0.5318], ["C", 0.0018, 0.8322, 0.5316], ["C", 0.0019, 0.3338, 0.5321], ["Si", 0.1663, 0.6663, 0.4945], ["Si", 0.3335, 0.0003, 0.4944], ["Si", 0.1663, 0.1662, 0.4948], ["Si", 0.3336, 0.4992, 0.4944], ["Si", 0.5005, 0.8335, 0.4947], ["Si", 0.4996, 0.3332, 0.4944], ["Si", 0.6665, 0.6676, 0.4951], ["Si", 0.8338, 1.0, 0.4949], ["Si", 0.6668, 0.1663, 0.4949], ["Si", 0.8329, 0.4996, 0.4945], ["Si", 0.0004, 0.8333, 0.4943], ["Si", 0.0004, 0.3332, 0.4947], ["C", 0.1667, 0.5, 0.482], ["C", 0.3333, 0.8333, 0.482], ["C", 0.1667, 1.0, 0.482], ["C", 0.3333, 0.3333, 0.482], ["C", 0.5, 0.6667, 0.482], ["C", 0.5, 0.1667, 0.482], ["C", 0.6667, 0.5, 0.482], ["C", 0.8333, 0.8333, 0.482], ["C", 0.6667, 1.0, 0.482], ["C", 0.8333, 0.3333, 0.482], ["C", 0.0, 0.6667, 0.482], ["C", 0.0, 0.1667, 0.482], ["Si", 0.1667, 0.5, 0.4444], ["Si", 0.3333, 0.8333, 0.4444], ["Si", 0.1667, 1.0, 0.4444], ["Si", 0.3333, 0.3333, 0.4444], ["Si", 0.5, 0.6667, 0.4444], ["Si", 0.5, 0.1667, 0.4444], ["Si", 0.6667, 0.5, 0.4444], ["Si", 0.8333, 0.8333, 0.4444], ["Si", 0.6667, 1.0, 0.4444], ["Si", 0.8333, 0.3333, 0.4444], ["Si", 0.0, 0.6667, 0.4444], ["Si", 0.0, 0.1667, 0.4444], ["C", 0.1667, 0.6667, 0.4319], ["C", 0.3333, 0.0, 0.4319], ["C", 0.1667, 0.1667, 0.4319], ["C", 0.3333, 0.5, 0.4319], ["C", 0.5, 0.8333, 0.4319], ["C", 0.5, 0.3333, 0.4319], ["C", 0.6667, 0.6667, 0.4319], ["C", 0.8333, 0.0, 0.4319], ["C", 0.6667, 0.1667, 0.4319], ["C", 0.8333, 0.5, 0.4319], ["C", 0.0, 0.8333, 0.4319], ["C", 0.0, 0.3333, 0.4319], ["Si", 0.1667, 0.6667, 0.3944], ["Si", 0.3333, 0.0, 0.3944], ["Si", 0.1667, 0.1667, 0.3944], ["Si", 0.3333, 0.5, 0.3944], ["Si", 0.5, 0.8333, 0.3944], ["Si", 0.5, 0.3333, 0.3944], ["Si", 0.6667, 0.6667, 0.3944], ["Si", 0.8333, 0.0, 0.3944], ["Si", 0.6667, 0.1667, 0.3944], ["Si", 0.8333, 0.5, 0.3944], ["Si", 0.0, 0.8333, 0.3944], ["Si", 0.0, 0.3333, 0.3944], ["C", 1.0, 0.5, 0.382], ["C", 0.1667, 0.8333, 0.382], ["C", 0.0, 0.0, 0.382], ["C", 0.1667, 0.3333, 0.382], ["C", 0.3333, 0.6667, 0.382], ["C", 0.3333, 0.1667, 0.382], ["C", 0.5, 0.5, 0.382], ["C", 0.6667, 0.8333, 0.382], ["C", 0.5, 1.0, 0.382], ["C", 0.6667, 0.3333, 0.382], ["C", 0.8333, 0.6667, 0.382], ["C", 0.8333, 0.1667, 0.382], ["Si", 1.0, 0.5, 0.3444], ["Si", 0.1667, 0.8333, 0.3444], ["Si", 0.0, 0.0, 0.3444], ["Si", 0.1667, 0.3333, 0.3444], ["Si", 0.3333, 0.6667, 0.3444], ["Si", 0.3333, 0.1667, 0.3444], ["Si", 0.5, 0.5, 0.3444], ["Si", 0.6667, 0.8333, 0.3444], ["Si", 0.5, 1.0, 0.3444], ["Si", 0.6667, 0.3333, 0.3444], ["Si", 0.8333, 0.6667, 0.3444], ["Si", 0.8333, 0.1667, 0.3444], ["C", 0.1667, 0.6667, 0.3318], ["C", 0.3333, 0.0, 0.3318], ["C", 0.1667, 0.1667, 0.3318], ["C", 0.3333, 0.5, 0.3318], ["C", 0.5, 0.8333, 0.3318], ["C", 0.5, 0.3333, 0.3318], ["C", 0.6667, 0.6667, 0.3318], ["C", 0.8333, 0.0, 0.3318], ["C", 0.6667, 0.1667, 0.3318], ["C", 0.8333, 0.5, 0.3318], ["C", 0.0, 0.8333, 0.3318], ["C", 0.0, 0.3333, 0.3318], ["H", 0.1667, 0.6667, 0.3106], ["H", 0.3333, 0.0, 0.3106], ["H", 0.1667, 0.1667, 0.3106], ["H", 0.3333, 0.5, 0.3106], ["H", 0.5, 0.8333, 0.3106], ["H", 0.5, 0.3333, 0.3106], ["H", 0.6667, 0.6667, 0.3106], ["H", 0.8333, 0.0, 0.3106], ["H", 0.6667, 0.1667, 0.3106], ["H", 0.8333, 0.5, 0.3106], ["H", 0.0, 0.8333, 0.3106], ["H", 0.0, 0.3333, 0.3106], ["Si", 0.0012, 0.5045, 0.0004], ["Si", 0.1686, 0.8336, 0.0004], ["Si", 0.003, 0.0049, 1.0], ["Si", 0.1679, 0.3347, 0.0], ["Si", 0.3307, 0.6665, 0.0009], ["Si", 0.3304, 0.1701, 0.0007], ["Si", 0.4971, 0.5031, 0.0], ["Si", 0.6686, 0.8343, 0.9999], ["Si", 0.4981, 0.0071, 0.9992], ["Si", 0.6629, 0.3348, 0.0001], ["Si", 0.8306, 0.6619, 0.9993], ["Si", 0.8307, 0.1685, 0.9972], ["C", 0.1671, 0.6683, 0.0138], ["C", 0.3323, 0.0033, 0.0126], ["C", 0.1661, 0.1691, 0.0133], ["C", 0.332, 0.5015, 0.0131], ["C", 0.5005, 0.8375, 0.0107], ["C", 0.4982, 0.3363, 0.0125], ["C", 0.6667, 0.6674, 0.0121], ["C", 0.8337, 0.0032, 0.0112], ["C", 0.6666, 0.169, 0.0117], ["C", 0.8316, 0.4985, 0.0126], ["C", 0.9984, 0.8331, 0.011], ["C", 0.9987, 0.3337, 0.0109], ["Si", 0.1667, 0.6667, 0.0505], ["Si", 0.3333, 0.0006, 0.05], ["Si", 0.1667, 0.1672, 0.0503], ["Si", 0.3327, 0.4998, 0.0502], ["Si", 0.5001, 0.8345, 0.0495], ["Si", 0.4995, 0.3339, 0.05], ["Si", 0.6668, 0.6665, 0.0498], ["Si", 0.8335, 0.001, 0.0494], ["Si", 0.6669, 0.167, 0.0495], ["Si", 0.8328, 0.4994, 0.05], ["Si", 0.9994, 0.8329, 0.0495], ["Si", 0.9994, 0.3329, 0.0493], ["C", 0.1667, 0.5, 0.0624], ["C", 0.3333, 0.8333, 0.0624], ["C", 0.1667, 1.0, 0.0624], ["C", 0.3333, 0.3333, 0.0624], ["C", 0.5, 0.6667, 0.0624], ["C", 0.5, 0.1667, 0.0624], ["C", 0.6667, 0.5, 0.0624], ["C", 0.8333, 0.8333, 0.0624], ["C", 0.6667, 1.0, 0.0624], ["C", 0.8333, 0.3333, 0.0624], ["C", 0.0, 0.6667, 0.0624], ["C", 0.0, 0.1667, 0.0624], ["Si", 0.1667, 0.5, 0.1], ["Si", 0.3333, 0.8333, 0.1], ["Si", 0.1667, 1.0, 0.1], ["Si", 0.3333, 0.3333, 0.1], ["Si", 0.5, 0.6667, 0.1], ["Si", 0.5, 0.1667, 0.1], ["Si", 0.6667, 0.5, 0.1], ["Si", 0.8333, 0.8333, 0.1], ["Si", 0.6667, 1.0, 0.1], ["Si", 0.8333, 0.3333, 0.1], ["Si", 0.0, 0.6667, 0.1], ["Si", 0.0, 0.1667, 0.1], ["C", 0.1667, 0.6667, 0.1126], ["C", 0.3333, 0.0, 0.1126], ["C", 0.1667, 0.1667, 0.1126], ["C", 0.3333, 0.5, 0.1126], ["C", 0.5, 0.8333, 0.1126], ["C", 0.5, 0.3333, 0.1126], ["C", 0.6667, 0.6667, 0.1126], ["C", 0.8333, 0.0, 0.1126], ["C", 0.6667, 0.1667, 0.1126], ["C", 0.8333, 0.5, 0.1126], ["C", 0.0, 0.8333, 0.1126], ["C", 0.0, 0.3333, 0.1126], ["Si", 0.1667, 0.6667, 0.1501], ["Si", 0.3333, 0.0, 0.1501], ["Si", 0.1667, 0.1667, 0.1501], ["Si", 0.3333, 0.5, 0.1501], ["Si", 0.5, 0.8333, 0.1501], ["Si", 0.5, 0.3333, 0.1501], ["Si", 0.6667, 0.6667, 0.1501], ["Si", 0.8333, 0.0, 0.1501], ["Si", 0.6667, 0.1667, 0.1501], ["Si", 0.8333, 0.5, 0.1501], ["Si", 0.0, 0.8333, 0.1501], ["Si", 0.0, 0.3333, 0.1501], ["C", 1.0, 0.5, 0.1625], ["C", 0.1667, 0.8333, 0.1625], ["C", 0.0, 0.0, 0.1625], ["C", 0.1667, 0.3333, 0.1625], ["C", 0.3333, 0.6667, 0.1625], ["C", 0.3333, 0.1667, 0.1625], ["C", 0.5, 0.5, 0.1625], ["C", 0.6667, 0.8333, 0.1625], ["C", 0.5, 1.0, 0.1625], ["C", 0.6667, 0.3333, 0.1625], ["C", 0.8333, 0.6667, 0.1625], ["C", 0.8333, 0.1667, 0.1625], ["Si", 1.0, 0.5, 0.2001], ["Si", 0.1667, 0.8333, 0.2001], ["Si", 0.0, 0.0, 0.2001], ["Si", 0.1667, 0.3333, 0.2001], ["Si", 0.3333, 0.6667, 0.2001], ["Si", 0.3333, 0.1667, 0.2001], ["Si", 0.5, 0.5, 0.2001], ["Si", 0.6667, 0.8333, 0.2001], ["Si", 0.5, 1.0, 0.2001], ["Si", 0.6667, 0.3333, 0.2001], ["Si", 0.8333, 0.6667, 0.2001], ["Si", 0.8333, 0.1667, 0.2001], ["C", 0.1667, 0.6667, 0.2126], ["C", 0.3333, 0.0, 0.2126], ["C", 0.1667, 0.1667, 0.2126], ["C", 0.3333, 0.5, 0.2126], ["C", 0.5, 0.8333, 0.2126], ["C", 0.5, 0.3333, 0.2126], ["C", 0.6667, 0.6667, 0.2126], ["C", 0.8333, 0.0, 0.2126], ["C", 0.6667, 0.1667, 0.2126], ["C", 0.8333, 0.5, 0.2126], ["C", 0.0, 0.8333, 0.2126], ["C", 0.0, 0.3333, 0.2126], ["H", 0.1667, 0.6667, 0.2339], ["H", 0.3333, 0.0, 0.2339], ["H", 0.1667, 0.1667, 0.2339], ["H", 0.3333, 0.5, 0.2339], ["H", 0.5, 0.8333, 0.2339], ["H", 0.5, 0.3333, 0.2339], ["H", 0.6667, 0.6667, 0.2339], ["H", 0.8333, 0.0, 0.2339], ["H", 0.6667, 0.1667, 0.2339], ["H", 0.8333, 0.5, 0.2339], ["H", 0.0, 0.8333, 0.2339], ["H", 0.0, 0.3333, 0.2339], ["O", 0.8489, 0.676, 0.5764], ["O", 0.6771, 0.8294, 0.9672], ["Nb", 0.5467, 0.7058, 0.6578], ["O", 0.4363, 0.1707, 0.6908], ["Nb", 0.9863, 0.7992, 0.602], ["O", 0.6249, 0.3392, 0.8519], ["Y", 0.814, 0.6111, 0.6562], ["O", 0.0265, 0.0282, 0.9677], ["O", 0.3707, 0.536, 0.7452], ["Nb", 0.1565, 0.144, 0.9397], ["Nb", 0.4082, 0.385, 0.7571], ["Nb", 0.7497, 0.0219, 0.6077], ["O", 0.6019, 0.3791, 0.9202], ["O", 0.6703, 0.8998, 0.6406], ["O", 0.5945, 0.1448, 0.9157], ["O", 0.3615, 0.3649, 0.6182], ["O", 0.1605, 0.0051, 0.7195], ["Nb", 0.9292, 0.3013, 0.7096], ["O", 0.9696, 0.4925, 0.6569], ["O", 0.0461, 0.9849, 0.9174], ["O", 0.2839, 0.8204, 0.92], ["O", 0.155, 0.8809, 0.8737], ["O", 0.4489, 0.6652, 0.6234], ["O", 0.644, 0.3315, 0.9673], ["Y", 0.155, 0.163, 0.6072], ["O", 0.9388, 0.1058, 0.6234], ["O", 0.1558, 0.4826, 0.6219], ["O", 0.7912, 0.5947, 0.8054], ["O", 0.1794, 0.3365, 0.5774], ["O", 0.8173, 0.2472, 0.8874], ["O", 0.0102, 0.6849, 0.9248], ["O", 0.1768, 0.8426, 0.5766], ["O", 0.3072, 0.8223, 0.6264], ["O", 0.8776, 0.8096, 0.629], ["Nb", 0.7984, 0.5283, 0.9342], ["O", 0.1014, 0.2144, 0.7085], ["O", 0.9247, 0.9001, 0.7761], ["Nb", 0.8584, 0.7084, 0.7733], ["O", 0.4962, 0.4877, 0.5779], ["O", 0.8453, 0.1709, 0.5776], ["O", 0.8473, 0.3806, 0.9312], ["O", 0.2344, 0.233, 0.7633], ["O", 0.8184, 0.5142, 0.8914], ["O", 0.1532, 0.1176, 0.6629], ["Nb", 0.6139, 0.4681, 0.824], ["O", 0.4786, 0.9892, 0.5775], ["O", 0.9872, 0.4926, 0.5764], ["Y", 0.1233, 0.7823, 0.7178], ["O", 0.3039, 0.3315, 0.9233], ["O", 0.0151, 0.5294, 0.9685], ["O", 0.6766, 0.8714, 0.579], ["O", 0.7061, 0.1533, 0.6197], ["O", 0.3255, 0.7626, 0.7231], ["O", 0.0154, 0.6635, 0.6218], ["O", 0.535, 0.6818, 0.7004], ["O", 0.8162, 0.6313, 0.9671], ["O", 0.4834, 0.5108, 0.9676], ["Nb", 0.5287, 0.3459, 0.6044], ["O", 0.3876, 0.35, 0.7142], ["O", 0.4947, 0.0369, 0.9665], ["Nb", 0.1584, 0.6432, 0.6497], ["O", 0.5467, 0.323, 0.7471], ["O", 0.8678, 0.1777, 0.6815], ["Nb", 0.5798, 0.3257, 0.7099], ["O", 0.3279, 0.1766, 0.9678], ["Nb", 0.3392, 0.971, 0.6041], ["Nb", 0.4967, 0.1774, 0.9427], ["O", 0.9061, 0.2118, 0.7412], ["Nb", 0.6941, 0.3264, 0.8871], ["Nb", 0.3266, 0.6049, 0.7126], ["O", 0.3263, 0.6309, 0.6707], ["O", 0.5762, 0.5623, 0.6499], ["Nb", 0.3368, 0.4943, 0.9416], ["O", 0.7053, 0.6425, 0.748], ["O", 0.907, 0.7108, 0.7018], ["Nb", 0.8396, 0.1897, 0.925], ["O", 0.82, 0.1647, 0.9644], ["O", 0.1649, 0.9689, 0.6172], ["O", 0.1842, 0.8249, 0.9685], ["O", 0.8391, 0.9176, 0.72], ["O", 0.4847, 0.6646, 0.9224], ["O", 0.1892, 0.5228, 0.9265], ["O", 0.3081, 0.0872, 0.9231], ["Y", 0.9052, 0.0153, 0.6641], ["O", 0.1158, 0.4864, 0.7104], ["O", 0.0176, 0.2097, 0.9247], ["Y", 0.8866, 0.386, 0.6112], ["Nb", 0.3203, 0.5179, 0.6021], ["O", 0.0058, 0.9822, 0.5778], ["Nb", 0.1517, 0.8842, 0.9074], ["Y", 0.0131, 0.083, 0.746], ["O", 0.7399, 0.9798, 0.9171], ["Nb", 0.2403, 0.1665, 0.6962], ["O", 0.6591, 0.502, 0.6934], ["O", 0.7009, 0.4386, 0.6243], ["O", 0.3307, 0.6469, 0.5754], ["O", 0.6509, 0.3333, 0.5768], ["O", 0.3183, 0.6525, 0.9682], ["O", 0.3385, 0.1681, 0.5777], ["Nb", 0.6755, 0.7946, 0.9308], ["O", 0.1567, 0.7616, 0.6752], ["O", 0.4858, 0.4177, 0.7934], ["O", 0.1858, 0.3344, 0.9674], ["O", 0.756, 0.7833, 0.6735], ["Nb", 0.1674, 0.67, 0.9441], ["O", 0.7613, 0.6923, 0.9205], ["O", 0.4537, 0.1602, 0.6204], ["Nb", 0.7438, 0.7267, 0.7112], ["O", 0.7639, 0.3282, 0.7111], ["O", 0.0022, 0.6979, 0.7562], ["O", 0.5768, 0.5805, 0.8417]]}, "definitions": "The barrier for holes is the channel's valence edge less the insulator's, and that for electrons is the insulator's conduction edge less the channel's. By our own rule, the glass's valence edge passes over one filled level for every 20 anions, which in oxides usually puts it 0.2 to 0.7 eV under the highest, and with nitrogen can put it further. Its conduction edge passes over up to as many empty levels that are spread over fewer than ten atoms.", "run_times": ["r²SCAN and HSE06 on the channel's crystal (8 atoms): 8 s on 16 vCPUs (Intel Xeon).", "melt, quench and vibrations of the glass with PET-MAD, 6 runs (99 atoms): 2,454 to 2,585 s each on 4 vCPUs (AMD EPYC).", "r²SCAN relaxation of the glass in the DFT code, 6 runs (99 atoms): 217 to 1,347 s each on 16 vCPUs (AMD EPYC, Intel Xeon).", "levels of the glass in the DFT code, once with HSE06 and twice with dielectric-dependent PBE0, 6 runs (99 atoms): 314 to 1,065 s each on 16 vCPUs (AMD EPYC, Intel Xeon).", "melt and quench of the insulator on the channel with PET-MAD, 10 runs (279 atoms): 1,115 to 1,796 s each on 16 vCPUs (AMD EPYC).", "r²SCAN relaxation of the stack in the DFT code, 10 runs (375 atoms): 280 to 901 s each on 16 vCPUs (Intel Xeon)."]}